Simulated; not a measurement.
{"formula": "Cu2O", "space_group": "Pn-3m", "property": "doping limits", "method": {"name": "r²SCAN supercells of the charged native defects, at one k-point, corrected for their size, and set against HSE06's band edges, with the energies of some that come near setting a limit from a larger supercell of 120 atoms", "program": "VASP 6.6.1, with our DFT code for the band edges and the permittivity, and pydefect 0.10.1 for the correction", "known_error": "Where two crystals' limits differed by 0.75 eV or more, the one with the lower value had reached the higher measured carrier density in 26 of 26 p-type pairs, mostly against three oxides, and 36 of 47 n-type ones, and in wide gaps the limits can be too hopeful by 0.7 eV or more."}, "notes": ["The limits are from vacancies of Cu and O; interstitial Cu and O; the antisites O on Cu and Cu on O. Net charges are in brackets, with any spin. With its electrons paired, each is taken at its usual charges, or, if it has none, at growing charges of both signs, up to one that is too great for it, and beyond 4 only as far as its ions' full charges lead. Unpaired electrons are tried where one of those states has a level for them. A listed state needn't be the defect's stable one anywhere in the gap, and at a high charge may include carriers that the host traps beside it. The supercell has 54 atoms, and its images lie 9.5 Å apart. There, at one mean-value k-point, away from Γ, VASP relaxed 34 defect structures with PBEsol, and then, with r²SCAN, each defect's best at each charge that it held. A relaxation stops, often at its first step in the second functional, once it is predicted to gain under 4 meV more in the first or 8 meV in the second, and that gain is counted. One that runs out of steps may have up to 50 meV left. The size correction (after Kumagai and Oba) uses a static permittivity of 9.2.", "A limit is the Fermi level at which the first of these native defects costs nothing, and says nothing of whether a dopant dissolves or is shallow.", "The remaining notes are on the crystal's structure and ground state.", "r²SCAN binds monovalent Cu in oxides too weakly against divalent Cu and the metal, by about 0.1 eV for each Cu atom in our test against measurement. So it makes Cu₂O unstable against CuO and Cu, though the real one is stable.", "r²SCAN puts Cu's and Ag's filled d levels too high, so such a compound's gap is typically 0.8 to 1.5 eV too narrow, and can close."], "caution": "Some of these results are doubtful; see the notes after them.", "structure": {"origin_choice": 2, "cell": {"a": 4.246}, "sites": [["Cu", "4b", 0, 0, 0], ["O", "2a", 0.25, 0.25, 0.25]], "relaxed_in": "r²SCAN", "starting_structure": "a measured one from the Crystallography Open Database"}, "values": {"host_band_gap_eV": 2.03, "p_type_limit_above_valence_band_eV": -0.87, "n_type_limit_below_conduction_band_eV": 0.49, "growth_for_these_limits": "the only one that competing phases leave"}, "ground_state": {"method": "r²SCAN", "program": "our DFT code", "energy_above_hull_meV_per_atom": 27, "magnetic_order": "none"}, "notes_on_the_results": {"notes": ["Aligned by the mean electrostatic potential, HSE06's valence-band top lies 0.85 eV below r²SCAN's, and its conduction-band bottom 0.39 eV above r²SCAN's, whose gap is 0.79 eV with the supercell's settings. The chemical potentials are bounded by the crystal's competing phases, calculated in our DFT code with r²SCAN at 0 K, and by O₂ at 1000 K and 1 bar, with free energies from CODATA and the NIST-JANAF tables. Any lower form of its own formula is ignored. These energies put the crystal 27 meV per atom above its competing phases of other formulas, which is within the functional's error, so it is taken as level with them, which narrows the chemical potentials' range or fixes them.", "With r²SCAN, VASP also relaxed the defects that come within 0.2 eV of setting a limit in a larger supercell, of 120 atoms whose images lie 12.7 Å apart, and corrected them likewise. That changed their energies by +0.01 eV for interstitial Cu (+), −0.04 eV for Cu on O (+) and +0.03 eV for the Cu vacancy (−). The results include those changes, while the structures and the other defects' energies are the first cell's. The first cell alone gave a p-type limit of −0.89 eV and an n-type limit of 0.53 eV. In our tests, doubling the cell once more moved such defects' pinning levels by 0.03 eV on average, either way, and by 0.16 at most.", "p-type limit: −0.87 eV, counted from the valence-band top into the gap, and so inside the band. Only with the Fermi level there would Cu on O (+) cost nothing. This is with chemical potentials, counted from the elements at 0 K, of 0.00 eV for Cu and −1.54 eV for O, in equilibrium with elemental Cu and solid CuO from the Materials Project.", "In that growth, with the Fermi level at the valence-band top, the formation energies, in the order in which the donors would pin it, are 0.87 eV for Cu on O (+), 0.90 eV for interstitial Cu (+) and 3.26 eV for O on Cu (+). Cu on O (+) has 1 O at 1.99 Å and 5 Cu at 2.33 to 2.41 Å, where O had 4 Cu at 1.84 Å, and lies 1.9 Å off the site.", "n-type limit: 0.49 eV, counted from the conduction-band bottom into the gap. With the Fermi level there, the Cu vacancy (−) costs nothing. This is in the same growth.", "In that growth, with the Fermi level at the conduction-band bottom, the formation energies, in the order in which the acceptors would pin it, are −0.49 eV for the Cu vacancy (−), 0.72 eV for O on Cu (2−, spin 1/2), 0.86 eV for interstitial O (2−), 1.77 eV for O on Cu (3−), 0.90 eV for interstitial O (−, spin 1/2), 1.21 eV for O on Cu (−, spin 1), 3.72 eV for Cu on O (3−), 2.71 eV for Cu on O (2−, spin 1/2) and 3.04 eV for Cu on O (−). Where a defect costs more at a greater charge, by these energies it never takes that charge with the Fermi level in the gap. Around the Cu vacancy (−), its 2 nearest O (at first 1.84 Å away) move about 0.2 Å inwards.", "The O vacancy (2+), the O vacancy (+), O on Cu (3+), O on Cu (2+), Cu on O (3+) and Cu on O (2+) are left out, since each doesn't hold that charge here, and takes electrons from the valence band or from distant atoms. Whether a defect holds a charge was tested only in PBEsol or r²SCAN, so a state that is left out might be held with the Fermi level between r²SCAN's band edge and HSE06's. The p-type limit lies beyond r²SCAN's own band edge, so such a state could pin the Fermi level sooner. A hole or an electron in a wide orbital that is made of a band's own states is taken to move with that band's edge from r²SCAN to HSE06. The formation energies above include that change, which is 1.71 eV for O on Cu (+), 0.78 eV for O on Cu (3−), 0.78 eV for Cu on O (−), 0.78 eV for Cu on O (3−) and 0.39 eV for Cu on O (2−, spin 1/2). Far inside a band, a charge state that wasn't calculated can form first. So may one that the defect doesn't hold at the band's edge. Such a limit can therefore be too hopeful, by up to about 1 eV."]}, "run_times": {"this_property": ["Our DFT code, r²SCAN single point (6 atoms, 108 k-points): 4 s on 4 vCPUs (AMD EPYC).", "Our DFT code, HSE06 single point (6 atoms, 256 k-points): 11 s on 16 vCPUs (AMD EPYC).", "Our DFT code, r²SCAN single point with band energies (6 atoms, 256 k-points, bands at 4 k-points): 6 s on 4 vCPUs (AMD EPYC).", "Our DFT code, r²SCAN DFPT Γ-point phonons, permittivity and Born charges with their ground state (6 atoms, 500 k-points, 500-point k-mesh for the density and further k-points of its own for the field's response): 13 s on 16 vCPUs (AMD EPYC).", "pydefect, finite-size charge corrections, 51 runs: 1 to 3 s each on 4 vCPUs, summing to 1.7 min.", "Its runs, timed or not, include those on the perfect crystal, and any on an element, but not those behind its hull of competing phases."]}}